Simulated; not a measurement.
{"step": "CH3CH* → CH2CH* + H*", "face": "Ti₅Si₃(0001)", "about": "Part of a network of reactions for the thermal atomic layer deposition of Ti5Si3 on itself. The slab was cut from the crystal at rev-vdW-DF2's lattice (a = 7.444, c = 5.105 Å), and is 7.7 Å thick, with its lowest 53% of atoms held and Si and Ti outermost. In rev-vdW-DF2 it had the lowest surface energy of 13 endings of 3 low-index faces that aren't polar, each in its smallest cell, at chemical potentials midway between those of the film's equilibria with its two neighbouring solids. It's a magnet in rev-vdW-DF2, with up to 0.3 μB on an atom, and the learned potentials that proposed its structures take no spin. In rev-vdW-DF2's tests of this slab with Cl, CO and an adatom, a finer k-mesh than the energies' moved an energy of adsorption by up to 0.005 eV (0.2%), and more held layers by 0.08 eV (3.8%), where the percentages are of those energies' mean size. The moments lie in the slab's held underside, and the calculated crystal has none. They vary by a few μB a cell with the method and the k-mesh, at little cost in energy. r²SCAN+rVV10 would make the clean slab a stronger magnet, and 10 meV an atom lower than without spin, but that state isn't used.", "method": "Plane-wave PAW DFT in our DFT code. rev-vdW-DF2 made the structures and vibrations, from starts that learned potentials proposed, and r²SCAN+rVV10, optB88-vdW and RPBE are single points on those structures. optB88-vdW is close kin to rev-vdW-DF2, so their agreement shows little, and RPBE has no dispersion, so it binds large fragments too weakly. A star marks what is adsorbed. Each fragment is alone in its cell on a clean face, where a film that grows is crowded and rough. Energies are electronic, with no zero-point energy unless they say so. The slab is Ti54Si36, with its lowest 48 atoms held, in a cell of 1.44 nm² by 25 Å, with a dipole correction. Its k-mesh is 2×2 shifted for structures and 3×3 shifted for energies, which are extrapolated from a Gaussian smearing of 0.2 eV. Each energy had a search for lower electronic states. rev-vdW-DF2's also tested for a magnet, and the other methods have spin only where it found one. Wavenumbers are with the slab held still, so by the reduced mass the stretch of a bond to one of its atoms is too low, by up to about half where that atom is much the lighter. Reactants and products are each at their lowest found, and apart, from runs that aren't among those timed here. Atoms count as bonded within 1.22 times the sum of their covalent radii plus 0.1 Å, and hollows of different stacking aren't told apart.", "search": "The learned potential PET-MAD began 18 scans and 40 guesses with the bonds half made, and refined the lowest, which it also tried at 24 other places. Another learned potential climbed from 32 copies of the lowest tops. DFT tried 3 of the lowest paths, and a lower one may exist. Moves between sites and conformers are taken to be faster than the step. One calculator jumped between all these structures, which is the likely cause of any warning on its trajectory's energy.", "known_errors": ["Against 15 barriers of small molecules on Ru, Rh, Ir and NiAl, derived from measurements (three are those of functionals that match molecular beams, one of them RPBE), the mean absolute error was 0.41 eV (46% of the mean size) in rev-vdW-DF2, 0.50 (55%) in r²SCAN+rVV10, 0.35 (39%) in optB88-vdW and 0.16 (18%) in RPBE. On average rev-vdW-DF2 put the 7 from the gas 0.56 eV (77%) too low, the 5 splittings on the surface 0.29 eV (31%) too low and the 3 recombinations 0.28 eV (22%) too high. In rev-vdW-DF2, 29 differences between them of over 0.2 eV (0.87 on average) were 58% off, and 86% had the right sign. So rev-vdW-DF2 missed our pass mark (0.2 eV and 25%, with differences under 50% off and 85% right in sign). RPBE met it. Trends between faces are barely tested. No measured case had a halogen, a precursor or a large ligand, or was on Mo or a silicide.", "A random 162 steps were searched again on PET-MAD alone, about three times as hard and from another seed. In rev-vdW-DF2 its top was over 0.1 eV lower (about 14% of a typical barrier) in 24, and that much higher in 11. Only 10 of the lower ones were converged saddles that lead to the products, and those were at most 0.5 eV lower.", "As a test of the program alone, VASP made r²SCAN+rVV10 single points on the same structures for 1099 steps of smaller fragments without spin. Its barriers differed from our DFT code's by a mean 0.004 eV (0.6% of their mean size), and by at most 0.03."], "outcome": "The top is a saddle that was converged on DFT's forces, with a negative curvature along its mode. DFT relaxations from its two sides gave the structures before and after it. Those could stop at 0.05 eV/Å, so either may be a shelf and no true minimum.", "top_above_the_reactants_eV": {"rev-vdW-DF2": 0.82, "r²SCAN+rVV10": 0.89, "optB88-vdW": 0.82, "RPBE": 0.83, "range": "0.07 eV, 8% of their mean size (0.07 eV without RPBE)"}, "reaction_energy_eV": {"rev-vdW-DF2": -1.06, "r²SCAN+rVV10": -1.13, "optB88-vdW": -0.98, "RPBE": -0.81, "range": "0.32 eV, 32% of their mean size (0.15 eV without RPBE)", "signs": "agree"}, "rates": {"about": "By transition-state theory, at kT/h over the highest in free energy of the top and the two sides, with no tunnelling, diffusion or count of equivalent paths. Where two fragments meet, a constant is per site, and is to be multiplied by both coverages. The adsorbate's atoms vibrate harmonically on a rigid slab, with imaginary modes and those under 50 cm⁻¹ raised to that, which understates the entropy of what is loosely bound.", "°C": [200, 300, 400], "forward": {"rev-vdW-DF2_zero_point_change_to_the_top_eV": -0.15, "rev-vdW-DF2_prefactor_over_the_top_at_300_°C_per_s": "5.0e+12", "log10_rate_constant_per_s": {"rev-vdW-DF2": [5.5, 6.8, 7.8], "r²SCAN+rVV10": [4.8, 6.3, 7.3], "optB88-vdW": [5.5, 6.8, 7.7], "RPBE": [5.4, 6.7, 7.7], "range": [0.7, 0.5, 0.5], "range_without_RPBE": [0.7, 0.5, 0.5]}}, "backward": {"rev-vdW-DF2_zero_point_change_to_the_top_eV": 0.0, "rev-vdW-DF2_prefactor_over_the_top_at_300_°C_per_s": "2.1e+13", "log10_rate_constant_per_s": {"rev-vdW-DF2": [-6.7, -3.2, -0.7], "r²SCAN+rVV10": [-8.2, -4.4, -1.7], "optB88-vdW": [-5.9, -2.5, -0.1], "RPBE": [-4.2, -1.1, 1.1], "range": [4.0, 3.3, 2.8], "range_without_RPBE": [2.3, 1.9, 1.6]}}}, "in_rev-vdW-DF2": {"apart": {"CH3CH*": "C to 3 Ti; H to 1 Ti (×2); C to 1 Ti", "CH2CH*": "C to 3 Ti; C to 1 Si and 2 Ti; H to 1 Ti", "H*": "H to 3 Ti"}, "along_the_path": {"before": {"eV_against_the_top_on_the_structures_mesh": -0.83, "parting_C3–H5_Å": 1.14, "bonded": "C to 3 Ti; H to 1 Ti (×2); C to 1 Ti"}, "top": {"eV_against_the_top_on_the_structures_mesh": 0.0, "parting_C3–H5_Å": 1.84, "bonded": "C to 3 Ti; H to 1 Ti (×2); C to 1 Ti"}, "after": {"eV_against_the_top_on_the_structures_mesh": -0.17, "parting_C3–H5_Å": 2.69, "bonded": "C to 3 Ti; H to 1 Ti; C to 1 Ti; H to 1 Si and 1 Ti"}}, "at_the_top": {"bonds_to_the_slab_Å": {"C1–Ti(s)": [2.16, 2.2, 2.33], "H2–Ti(s)": [1.95], "C3–Ti(s)": [2.34], "H5–Ti(s)": [1.79]}, "own_bonds_Å": {"C1–H2": 1.15, "C1–C3": 1.43, "C3–H4": 1.1, "C3–H6": 1.09}, "bader_charge_e": -1.2, "bader_charges_e": {"C1": -0.78, "H2": -0.07, "C3": -0.15, "H4": 0.03, "H5": -0.27, "H6": 0.04}, "work_function_eV": {"clean": 4.54, "with_it": 4.42}, "d_band_centre_of_the_bonded_atoms_when_clean_eV": 0.95, "moment_of_the_cell_μB": {"clean": 2.07, "with_it": 3.48}, "largest_move_of_a_slab_atom_Å": 0.25, "wavenumbers_cm-1": "816i 149 235 261 346 441 491 641 799 947 1003 1164 1358 1416 1512 2482 2990 3074", "structure_Å": "C1 0.00 0.00 1.20; H2 0.04 -1.06 1.64; C3 0.71 0.86 2.11; H4 1.29 0.39 2.91; H5 2.24 1.60 1.41; H6 0.33 1.84 2.38; Ti(s) -0.16 -1.62 -0.21; Ti(s) -1.66 0.92 -0.14; Ti(s) 1.49 0.98 -0.09"}}, "doubts": ["Some of these results are doubtful; see the notes after them."], "notes_on_the_results": {"doubts": ["CH3CH* has no spin in r²SCAN+rVV10, which would make the slab a stronger magnet. Its energy includes rev-vdW-DF2's change with spin less the clean slab's, of -0.02 eV.", "CH3CH* had the program's warning on its electronic state: unconfirmed state.", "CH2CH* has no spin in r²SCAN+rVV10, which would make the slab a stronger magnet. Its energy includes rev-vdW-DF2's change with spin less the clean slab's, of 0.00 eV.", "CH2CH* had the program's warning on its electronic state: unconfirmed state.", "H* has no spin in r²SCAN+rVV10, which would make the slab a stronger magnet. Its energy includes rev-vdW-DF2's change with spin less the clean slab's, of -0.03 eV.", "H* had the program's warning on its electronic state: changed order, unconfirmed state.", "The top has no spin in r²SCAN+rVV10, which would make the slab a stronger magnet. Its energy includes rev-vdW-DF2's change with spin less the clean slab's, of -0.03 eV.", "The top had the program's warning on its electronic state: unconfirmed state."]}, "run_times": ["a search for a fragment's poses with the learned potential PET-MAD (96 atoms): 347 s on 16 vCPUs (Intel Xeon).", "a search for a step's saddles with the learned potential PET-MAD (96 atoms): 913 s on 16 vCPUs (AMD EPYC).", "rev-vdW-DF2 search for a saddle and its ends in our DFT code, with the learned potential PET-MAD choosing the steps (96 atoms): 1,753 s on 16 vCPUs (AMD EPYC).", "rev-vdW-DF2 relaxation of a slab in our DFT code (90 atoms): 360 s on 16 vCPUs (AMD EPYC).", "rev-vdW-DF2 single point on a slab in our DFT code, with a search for lower electronic states, 5 runs (90 to 96 atoms): 38 to 9,352 s each on 16 vCPUs (AMD EPYC, Intel Xeon).", "r²SCAN+rVV10 single point on a slab in our DFT code, with a search for lower electronic states, 2 runs (90 to 96 atoms): 197 to 334 s each on 16 vCPUs (AMD EPYC, Intel Xeon).", "optB88-vdW single point on a slab in our DFT code, with a search for lower electronic states, 2 runs (90 to 96 atoms): 889 to 965 s each on 16 vCPUs (AMD EPYC, Intel Xeon).", "RPBE single point on a slab in our DFT code, with a search for lower electronic states, 2 runs (90 to 96 atoms): 578 to 1,175 s each on 16 vCPUs (AMD EPYC).", "searches for saddles and their ends with a learned potential, and not DFT (96 atoms): 30 s on one shared H100.", "rev-vdW-DF2 force constants of an adsorbate by finite differences in our DFT code (96 atoms): 2,610 s on 16 vCPUs (Intel Xeon)."]}